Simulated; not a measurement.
{"formula": "Nb3S4", "space_group": "P6_3/m", "property": "vacancy", "of": {"defect": "Nb vacancy", "charge": 0}, "method": {"name": "r²SCAN supercell, relaxed in a fixed cell", "program": "dft", "known_error": "In 25 pure metals the vacancy's energy was 0.3 eV from the measured one on average and up to 1.1 eV off; no alloy or metallic compound was checked, and of magnetic compounds only two oxides, whose O vacancies were 0.3 and 0.9 eV too high."}, "notes": ["It is in a supercell of 56 atoms that repeats every 9.6 Å.", "In the compound the chemical potential of Nb is at most its element's, and wherever it is lower, the vacancy costs less by as much."], "values": {"formation_energy_with_its_atom_put_in_its_element_eV": 2.35, "the_same_with_no_atom_moved_eV": 2.67, "element_as": "bcc Nb (space group Im-3m)", "change_of_net_moment_muB": 0.0}, "structure": {"cell": {"a": 9.648, "c": 3.385}, "sites": [["Nb", "6h", 0.4852, 0.1117, 0.25], ["S", "2c", "1/3", "2/3", 0.25], ["S", "6h", 0.3461, 0.2882, 0.25]], "relaxed_in": "r²SCAN", "starting_structure": "a calculated one from the Materials Project"}, "ground_state": {"method": "r²SCAN", "program": "dft", "energy_above_hull_meV_per_atom": 0, "magnetic_order": "none"}, "notes_on_the_results": {"notes": ["Relaxing moves the nearest atoms: 6 S by between 0.15 Å inwards and 0.08 Å outwards; 2 Nb by 0.09 Å outwards on average.", "A learned potential (PET-OMat) gave DFT its first guess, and found no other low minimum by pushing the atoms around this vacancy."]}, "run_times": {"this_property": ["The learned potential PET-OMat, relaxations of a supercell with a vacancy (55 atoms, 1 defect position): 25 s on 16 vCPUs (AMD EPYC).", "r²SCAN relaxation in a fixed cell, 2 runs (18 k-points): 2.1 min (56 atoms, 4 steps) and 4.7 min (55 atoms, 6 steps) on 16 vCPUs.", "r²SCAN single point, 5 runs: from 5 s (14 atoms, 720 k-points) to 3.3 min (55 atoms, 18 k-points, spin-polarised) on 16 vCPUs, summing to 8.8 min.", "r²SCAN single point (14 atoms, 72 k-points): 3 s on 4 vCPUs (AMD EPYC).", "Together these used 4.3 vCPU-hours.", "Its runs, timed or not, include those on the perfect crystal, but not any shared ones behind its element's energy."]}}